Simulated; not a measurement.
{"formula": "TlZnPuTe3", "space_group": "Cmcm", "property": "magnetic ordering temperature, exchange couplings and magnons", "method": {"name": "r²SCAN+rVV10 fit to collinear orders' energies, with a classical Monte Carlo", "program": "The DFT code and UppASD 6.0.2", "known_error": "Our tests had too few crystals with such spins to give its error."}, "notes": ["These values belong to the calculated collinear order, which may well not be the real one, and another order would have others.", "The couplings are from the energies of collinear orders, with the relaxed crystal held. 12 runs were made, in cells of up to 24 atoms. The k-meshes have 24 to 81 points.", "The Curie–Weiss temperature is much rougher than an ordering temperature, and can have the wrong sign where couplings compete.", "With the same couplings, quantum spins S would have mean-field and Curie–Weiss temperatures (S + 1)/S times as large as these classical ones.", "The remaining notes are on the crystal's structure and ground state.", "A partly filled 5f shell has several states in r²SCAN, and a calculation can end in one that is up to 0.1 eV per atom above the lowest, with another gap and another ranking of the magnetic orders.", "r²SCAN+rVV10 can choose the wrong magnetic order, or give one to a crystal that really has none."], "caution": "Some of these results are doubtful; see the notes after them.", "values": {"curie_temperature_K": null}, "structure": {"cell": {"a": 4.376, "b": 15.169, "c": 11.709}, "sites": [["Tl", "4c", 0, 0.2454, 0.25], ["Zn", "4c", 0, 0.5366, 0.25], ["Pu", "4a", 0, 0, 0], ["Te", "4c", 0, 0.9268, 0.25], ["Te", "8f", 0, 0.362, 0.5664]], "relaxed_in": "r²SCAN+rVV10", "starting_structure": "a calculated one from the Open Quantum Materials Database"}, "ground_state": {"method": "r²SCAN+rVV10", "program": "dft", "energy_above_hull_meV_per_atom": 18, "magnetic_order": "ferromagnetic", "kind_of_order_is_decided_in_this_method": false}, "notes_on_the_results": {"notes": ["Because of the f moments of Pu, none of the figures below is given as a value.", "They are fitted to E = −Σ J e·e over pairs of unit vectors, so a positive J favours parallel spins. There are 4 couplings, out to 7.9 Å, which take in those of longer bonds. Of the couplings, 1 is too small to tell from none, and taken as none. The model lacks a coupling between spins two steps apart along a row of neighbours, at 8.8 Å, which no order in a merely doubled cell can show. The fit misses the energies by 0.18 meV per spin, where those energies span 13 meV per spin. So large a misfit could hide weak couplings that matter, so the results are rough. The spins are Pu 5.0 μB, by the orders' net moments. Spin–orbit coupling is left out, and the functional describes the f moments of Pu badly, so what follows may be far from the truth.", "The chief couplings in meV, each with the first atom's number of such neighbours: Pu–Pu +3.46 (2 at 4.38 Å), +2.83 (2 at 5.85 Å), +0.11 (4 at 7.31 Å).", "All of one atom's couplings add up to: Pu +13.0 meV.", "In the model this order is stable against every small turn, so no spiral, canting or other order lies lower. But the coupling that the model lacks, two steps along a row, can turn such an order into a spiral, and usually lowers the ordering temperature. So a spiral isn't ruled out for the crystal.", "In a classical Monte Carlo (UppASD) it orders at 22 K, against 50 K in mean field. In one direction its order has next to no stiffness, since its layers or chains are hardly coupled or since couplings cancel, and a lone layer or chain of such spins never quite orders. So the Monte Carlo's figure is only an estimate: the temperature at which the order spreads across the finite sample that was simulated, or across one of its layers. Whether and where the real crystal orders would depend on its anisotropy and on quantum fluctuations, which are left out. The Curie–Weiss temperature is +50 K for these classical spins.", "Magnons, by UppASD's linear spin-wave theory without anisotropy: their band is 10 meV wide, and some spins twist almost freely, at least in one direction, so no stiffness is given for the long waves.", "The remaining notes are on the crystal's structure and ground state.", "The ground state's moments on plutonium are the spins alone, without the orbital moments that spin–orbit coupling brings. The real moments on plutonium, and their order, may be quite different, or they may vanish.", "The magnetic order is undecided, since the lowest states are too close to rank with confidence.", "The gap depends on the order: in r²SCAN+rVV10 and on the same k-points, another state, with opposed spins and no net moment, has a gap that is 0.13 eV wider.", "In r²SCAN+rVV10, a gap as narrow as this crystal's is often half the real one, or less."]}, "run_times": {"this_property": ["r²SCAN+rVV10 single point, 12 runs (spin-polarised): from 66 s (12 atoms, 81 k-points) to 6.1 min (24 atoms, 32 k-points) on 16 vCPUs, summing to 37 min.", "UppASD, classical Heisenberg Monte Carlo temperature scan with the model's ground state and spin waves (2 spins and 8 couplings per cell, supercells of some thousands of spins): 22 s on 16 vCPUs (AMD EPYC).", "Together these used 10 vCPU-hours."]}}